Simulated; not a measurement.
{"series": "Cu adatoms on Ge(100), with different endings", "what_changes": "the surface's ending", "about": "These values are gathered from the members' own records, and the series may have further members that aren't given here. A pair of members is compared in the methods that have both. The methods disagree on it if two put it in opposite orders, each by more than any stated margin, and it's otherwise too close to tell if one is within that margin. Signs are counted likewise. A percentage is null where the mean size is within the margin. Agreement between methods doesn't show that they're right.", "quantities": [{"quantity": "adsorption energy, in eV", "methods_and_checks": ["Plane-wave PAW in the DFT code. Sites and paths were searched on a learned potential that was corrected to each member's first method, and were converged in every semilocal one, while any hybrid's values are single points. An adsorption energy is from the clean slab and the free atom, and is negative where the atom binds. Against 26 measured adsorption energies of metal atoms, nearly all on metals, r²SCAN+rVV10's median error is 26% (0.53 eV; always guessing the measured median gives 15%), and it binds too strongly in 21. That misses our mark of 10%."], "members": [{"member": "Ge(100)-(2×1), with one H on each dimer atom", "note": "Its own record lists a doubt, and the adatom is only metastable on the surface. A rearranged structure has an adsorption energy of -2.14 eV in r²SCAN+rVV10. The search's lowest site opens no bond of the surface's caps. A separate start, with the atom inside one of the surface's bonds to H, ended with one Ge–H bond open, 0.70 eV higher in r²SCAN+rVV10. That is only a local minimum, and other such structures, which can be far lower, weren't sought.", "r²SCAN+rVV10": -2.014, "rev-vdW-DF2": -1.975, "PBEsol": -2.05, "HSE06+D3(BJ)": -1.584}, {"member": "bare Ge(100), with buckled dimers (p(2×2))", "note": "Its own record lists a doubt, and the adatom is only metastable on the surface. A rearranged structure has an adsorption energy of -3.45 eV in r²SCAN+rVV10.", "r²SCAN+rVV10": -2.815, "rev-vdW-DF2": -2.5, "PBEsol": -2.998, "HSE06+D3(BJ)": -2.288}], "agreement": {"margin": 0.02, "all methods": {"on_each_member's_sign": {"agree": 2, "disagree": 0}, "on_each_pair's_order": {"agree": 1, "disagree": 0}}, "rev-vdW-DF2 against r²SCAN+rVV10": {"on_each_member's_sign": {"agree": 2, "disagree": 0}, "on_each_pair's_order": {"agree": 1, "disagree": 0}, "mean_difference": 0.177, "mean_absolute_difference_as_percent_of_the_mean_size": 7.3, "mean_absolute_difference_in_changes_between_members_as_percent_of_their_mean_size": 34.5}, "PBEsol against r²SCAN+rVV10": {"on_each_member's_sign": {"agree": 2, "disagree": 0}, "on_each_pair's_order": {"agree": 1, "disagree": 0}, "mean_difference": -0.11, "mean_absolute_difference_as_percent_of_the_mean_size": 4.5, "mean_absolute_difference_in_changes_between_members_as_percent_of_their_mean_size": 18.4}, "HSE06+D3(BJ) against r²SCAN+rVV10": {"on_each_member's_sign": {"agree": 2, "disagree": 0}, "on_each_pair's_order": {"agree": 1, "disagree": 0}, "mean_difference": 0.478, "mean_absolute_difference_as_percent_of_the_mean_size": 19.8, "mean_absolute_difference_in_changes_between_members_as_percent_of_their_mean_size": 12.1}}}]}